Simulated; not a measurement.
{"formula": "ScAl3", "space_group": "Pm-3m", "property": "dilute substitutional solute", "of": {"solute": "Ti"}, "method": {"name": "r²SCAN supercell, relaxed in a fixed cell and corrected for its strain", "program": "dft", "known_error": "In pure non-magnetic metals, plain r²SCAN missed 22 measured heats of solution by 0.13 eV on average and up to 0.5, 32 changes of volume by 0.6 Å³ and up to 3.8, with transition metals' the worst, and 18 bindings with a vacancy by 0.07 eV and up to 0.2, and all three heats at saturation were 0.3 to 0.7 eV too high; no compound was checked."}, "notes": ["One atom of Ti took the place of one of Sc or Al in a supercell of 48 atoms that repeats every 10.0 Å, and the atoms were relaxed in the fixed cell. Each of two unlike sites was calculated.", "No site between the atoms was calculated. Each relaxation kept its starting symmetry, so a lower form with less would have been missed. Zero-point motion and the entropy of vibrations are left out."], "caution": "The crystal's structure or ground state is in some doubt; see the notes after the results.", "structure": {"cell": {"a": 4.086}, "sites": [["Sc", "1a", 0, 0, 0], ["Al", "3c", 0, 0.5, 0.5]], "relaxed_in": "r²SCAN", "starting_structure": "a calculated one from the Materials Project"}, "values": {"replaces": "Sc", "heat_of_solution_from_its_element_eV": -1.61, "chemical_potential_of_the_replaced_atom_for_that_heat_from_its_element_eV": -1.92, "heat_of_solution_at_saturation_eV": 0.15, "change_of_volume_Å3_per_solute_atom": -6.9, "strongest_binding_with_a_neighbouring_vacancy_that_is_not_rare_at_that_chemical_potential_eV": 0.06, "that_vacancy_is_of": "Sc"}, "ground_state": {"method": "r²SCAN", "program": "dft", "energy_above_hull_meV_per_atom": 0, "magnetic_order": "none"}, "notes_on_the_results": {"notes": ["Its heat of solution on Sc is −1.61 eV, counted from ω-Ti (space group P6/mmm, lower in r²SCAN than its usual form), so dissolving it gives off heat. That is for the growth of the host that favours the solute most, with a chemical potential, counted from the element at 0 K, of −1.92 eV for Sc, in equilibrium with elemental Al. It would be 0.24 eV on Al, in the growth that favours each. So those differences aren't site preferences. In a growth in which the host is poorest in Sc, the Ti prefers the site of Sc to that of Al by 2.18 eV. In a growth in which the host is poorest in Al, the Ti prefers the site of Sc to that of Al by 0.85 eV. At saturation the heat on Sc is 0.15 eV, with chemical potentials, counted from the elements at 0 K, of −0.76 eV for Ti and −0.93 eV for Sc, in equilibrium with solid TiAl₃. The higher that is, the less dissolves.", "Relaxing moves the nearest atoms: 12 Al by 0.04 Å inwards on average. By the cell's stress and the host's bulk modulus, each atom of Ti would shrink the crystal by 6.9 Å³, or 41% of a mean atom's volume. For the fixed cell's strain, 0.01 eV has been taken off its energy there. The Ti has next to no moment.", "Its binding energy with a vacancy of Sc at 4.09 Å is 0.06 eV, so they attract. There the Ti, which is on Sc, hardly moves towards the empty site or away. With other neighbours it is 0.06 eV for Al at 2.89 Å. Each is counted from the solute and the vacancy in cells of their own, with every cell corrected for its strain. A lone vacancy takes 0.53 eV on Sc and 1.52 eV on Al, in the growth for which the heat of solution is given. A kind that takes over 0.3 eV more than the cheapest is rare, and its binding doesn't count.", "The remaining notes are on the crystal's structure and ground state.", "Learned potentials relaxed some other structures of this formula and put them higher, and DFT didn't calculate them, so one may still be lower."]}, "run_times": {"this_property": ["Choice of a supercell: 2 s on 16 vCPUs (Intel Xeon).", "r²SCAN single point, 3 runs (4 atoms, 2,304 k-points): 13 to 18 s each on 4 vCPUs (AMD EPYC), summing to 48 s.", "r²SCAN single point, 14 runs: from 22 s (48 atoms, 3×3×3 k-mesh, spin-polarised) to 3.0 min (48 atoms, 192 k-points, spin-polarised) on 16 vCPUs (AMD EPYC), summing to 16 min.", "r²SCAN relaxation in a fixed cell, 13 runs (3×3×3 k-mesh): from 13 s (48 atoms, 3 steps) to 44 s (48 atoms, spin-polarised, 4 steps) on 16 vCPUs (AMD EPYC), summing to 5.7 min.", "Together these used 5.8 vCPU-hours.", "Its runs, timed or not, include those on the perfect crystal, but not any shared ones behind its elements' energies and its competing phases."]}}